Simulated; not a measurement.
{"formula": "SrPt4P6", "space_group": "C2/c", "property": "electronic permittivity and Born charges", "method": {"name": "HSE06 perturbation theory, with the ions held, on the structure from r²SCAN", "program": "dft", "known_error": "In our tests of HSE06 on 19 crystals without moments, the electronic permittivity was typically 2% from the measured one, and at worst 35% too low."}, "notes": ["The structure's stability wasn't tested in HSE06.", "The values leave out spin–orbit coupling."], "caution": "Some of these results are doubtful; see the notes after them.", "structure": {"cell": {"a": 8.299, "b": 8.016, "c": 11.497, "beta": 90.66}, "sites": [["Sr", "4e", 0, 0.0994, 0.25], ["Pt", "4a", 0, 0, 0], ["Pt", "4b", 0, 0.5, 0], ["Pt", "8f", 0.2148, 0.2076, 0.7502], ["P", "8f", 0.1094, 0.4794, 0.6947], ["P", "8f", 0.1376, 0.2461, 0.9488], ["P", "8f", 0.2493, 0.365, 0.447]], "relaxed_in": "r²SCAN", "starting_structure": "a calculated one from the Materials Project"}, "values": {"electronic_permittivity": null, "refractive_index": null, "principal_refractive_indices": null, "birefringence": null, "reflectance_below_the_gap": null, "electronic_polarisability_Å3_per_formula_unit": null, "electronic_permittivity_tensor": null, "born_charges_e": null}, "ground_state": {"method": "r²SCAN", "program": "dft", "energy_above_hull_meV_per_atom": 0, "magnetic_order": "none"}, "notes_on_the_results": {"notes": ["Those differ slightly, which adds to the error of any difference between the runs, and can by itself fail a check.", "The numbers that follow are only as calculated, and are too unsure to count as results. The response to a field didn't converge with the k-points of our usual mesh, and no finer one was run.", "Electronic permittivity ε∞, with the ions held: 13.99 along b, and from 13.35 to 13.75 in the plane of a and c, with a mean of 13.70. Well below the gap and above the vibrations, the mean gives a refractive index of 3.701, and the birefringence is 0.086.", "Born charges in e, as means over directions, with their range over an element's sites: Sr +2.86, Pt −2.91 to −2.43, P +1.20 to +1.27.", "Where the gap without exact exchange is narrow or closed, as it is here, HSE06's electronic permittivity can be far off.", "The remaining notes are on the crystal's structure and ground state.", "At its size, the gap in r²SCAN is typically 20 to 40% too narrow, by our tests, and can be under half the real one."]}, "run_times": {"this_property": ["HSE06 single point (22 atoms, 24 k-points): 76 s on 16 vCPUs (Intel Xeon).", "HSE06 DFPT permittivity and Born charges with their ground state (22 atoms, 24 k-points): 20 min on 32 vCPUs (AMD EPYC).", "r²SCAN DFPT permittivity and Born charges with their ground state (22 atoms, 24 k-points): 2.6 min on 16 vCPUs (Intel Xeon).", "r²SCAN DFPT permittivity and Born charges with their ground state (22 atoms, 100 k-points, 405-point k-mesh for the density and further k-points of its own for the field's response): 9.4 min on 16 vCPUs (Intel Xeon).", "Together these used 14 vCPU-hours."]}}